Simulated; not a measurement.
{"formula": "Y7PtS5", "space_group": "Cmcm", "property": "Bader charges", "method": {"name": "r²SCAN, with Bader's analysis of the density", "program": "our DFT code", "known_error": "In our tests on over 100 crystals, our DFT code's and VASP's mean charges of an element differed by 0.01 e in the median, and by about 0.3 e at most, in perchlorates, where our DFT code's match a calculation with all the electrons."}, "notes": ["Sites are numbered by element in the order of the structure's list, and are given only where an element's atoms differ by 0.05 e or more.", "A Bader charge is not an oxidation state: in a salt it's usually smaller, and in an alloy it also counts how the atoms share the space.", "Our own script averages the atoms' charges, and gives any maximum of the density on a bond between two like atoms of a non-metal or metalloid to those atoms.", "Electrons between the atoms, as in an electride, count as an atom's unless the density has a maximum there.", "The values leave out spin–orbit coupling."], "values": {"mean_charges_e": {"Y": 1.63, "Pt": -2.92, "S": -1.7}, "charges_of_unlike_sites_e": {"Y1": 1.54, "Y2": 1.71, "Y3": 1.5, "Y4": 1.75, "S1": -1.66, "S2": -1.72, "S3": -1.71}, "mean_basin_volumes_Å3": {"Y": 16.8, "Pt": 40.8, "S": 27.0}}, "structure": {"cell": {"a": 3.859, "b": 12.902, "c": 23.539}, "sites": [["Y", "4c", 0, 0.4638, 0.25], ["Y", "8f", 0, 0.0903, 0.6106], ["Y", "8f", 0, 0.1925, 0.1782], ["Y", "8f", 0, 0.3622, 0.5365], ["Pt", "4c", 0, 0.8011, 0.25], ["S", "4a", 0, 0, 0], ["S", "8f", 0, 0.2753, 0.0707], ["S", "8f", 0, 0.4503, 0.641]], "relaxed_in": "r²SCAN", "starting_structure": "a calculated one from the Alexandria database"}, "ground_state": {"method": "r²SCAN", "program": "our DFT code", "energy_above_hull_meV_per_atom": 2, "magnetic_order": "none"}, "run_times": {"this_property": ["Our DFT code, r²SCAN single point with Bader charges (26 atoms, 216 k-points): 31 s on 16 vCPUs (AMD EPYC)."]}}